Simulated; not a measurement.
{"formula": "Mg9InBi2", "space_group": "P4/mmm", "property": "orbital make-up of the electronic states", "method": {"name": "r²SCAN, with Löwdin's projections of the states", "program": "our DFT code", "known_error": "In our tests on 61 crystals, our DFT code and VASP agreed within 0.05 eV on a centre and 1 point on a share nine times in ten, but another choice of orbitals often changes a share by 10 to 60% of itself, and typically moves a centre by 0.1 eV, or by 0.3 for an early metal's d and 0.7 for a metal's p."}, "notes": ["Our DFT code projects the states on free atoms' orbitals, made orthogonal by Löwdin's method, and our own script averages over energy, so counts and shares are approximate.", "A shell's centre is the mean energy of the middle 80% of its filled states, over all its element's atoms, and its marks are the means around their 10% and 90% points. Its count includes its share of the bonds, so a formally empty shell has one too.", "Energies are from the Fermi level, and states are counted down to −17 eV. A shell may have gaps between its marks, so its centre is a mean and needn't be a level. Weight in a distant band can pull a mark far out, and the centre too.", "Densities of states are of both spins, and are converged to about 5%, except beside narrow peaks and in dips. Those at the Fermi level are averaged over about 0.1 eV, so beside a steep edge they take in its tail.", "These states are calculated without spin–orbit coupling, which would split Bi 6p and In 5p."], "caution": "Some of these results are doubtful; see the notes after them.", "structure": {"cell": {"a": 4.52, "c": 13.668}, "sites": [["Mg", "1a", 0, 0, 0], ["Mg", "2e", 0, 0.5, 0.5], ["Mg", "2g", 0, 0, 0.3282], ["Mg", "4i", 0, 0.5, 0.1562], ["In", "1c", 0.5, 0.5, 0], ["Bi", "2h", 0.5, 0.5, 0.3323]], "relaxed_in": "r²SCAN", "starting_structure": "a calculated one from the Alexandria database"}, "values": {"filled_shells": {"In 5s": {"electrons_per_atom": 1.7, "centre_eV": -5.69, "lower_mark_eV": -7.7, "upper_mark_eV": -2.2}, "In 5p": {"electrons_per_atom": 3.7, "centre_eV": -2.44, "lower_mark_eV": -5.1, "upper_mark_eV": -0.5}, "Bi 6s": {"electrons_per_atom": 1.9, "centre_eV": -11.54, "lower_mark_eV": -12.0, "upper_mark_eV": -7.2}, "Bi 6p": {"electrons_per_atom": 4.7, "centre_eV": -3.33, "lower_mark_eV": -5.5, "upper_mark_eV": -1.2}}, "states_at_the_fermi_level_per_eV_per_atom": 0.33, "mean_states_per_eV_per_atom_in_ranges_from_the_fermi_level": {"−1.5 to 0 eV": 0.34, "−0.3 to 0 eV": 0.36, "0 to 0.3 eV": 0.31, "0 to 1.5 eV": 0.39}, "shares_at_the_fermi_level_percent": {"In 5p": 17, "Bi 6p": 15, "Bi 6s": 1, "In 5s": 1, "the rest": 66}, "states_at_the_fermi_level_per_eV_per_atom_of_its_element": {"In 5s": 0.035, "In 5p": 0.67, "Bi 6s": 0.019, "Bi 6p": 0.3}}, "ground_state": {"method": "r²SCAN", "program": "our DFT code", "energy_above_hull_meV_per_atom": 53, "magnetic_order": "none"}, "notes_on_the_results": {"notes": ["Within 1.5 eV of the Fermi level the density of states, per eV and atom and averaged over about 0.1 eV, is highest (0.46) at +1.10 eV. Within 1.5 eV of the Fermi level it is lowest (0.29) at −0.70 eV.", "The rest of the states lies in shells that aren't named, such as most elements' outer s, or in no orbital, as between the atoms. At the Fermi level it is so large that the named shells are a poor description. Most metals' empty p shells aren't projected on, so their neighbours' counts and shares take in part of that weight."]}, "run_times": {"this_property": ["Our DFT code, r²SCAN single point with density of states (12 atoms, 192 k-points, 1,125-point k-mesh for the density of states): 16 s on 16 vCPUs (AMD EPYC)."]}}